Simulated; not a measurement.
{"formula": "BaIrGa", "space_group": "P4/nmm", "property": "optical response and colour of a metal", "method": {"name": "r²SCAN+rVV10", "program": "dft", "known_error": "In our tests on 21 metals, its reflectance near 633 nm missed the measured one by 4 percentage points in the median, but by 19 to 28 in copper, TiN and AuAl₂, and in an earlier test by 38 in VN."}, "notes": ["The spectrum is that of independent particles, without local fields or spin–orbit coupling. The free electrons' damping isn't calculated, but taken as 0.1 eV. The transitions between bands are smeared by 0.1 eV, and their lifetimes, which would smooth peaks and dips, are left out.", "A reflectance is a flat surface's at normal incidence, and the colour is that of its mirror reflection in daylight. They and ε are means over polarisations. The film is free-standing and has that mean ε, and the sunlight is AM1.5G. The sphere is far smaller than the wavelength, and a value for a range is a mean over photon energy. The dip is the lowest clear local minimum from 390 to 750 nm, and its place is only rough.", "Local fields would change ε most for light polarised perpendicular to its layers."], "caution": "Some of these results are doubtful; see the notes after them.", "values": {"unscreened_plasma_energy_of_free_electrons_eV": null, "polarisation_of_plasmon_and_onset": "none, as they are those of the mean ε", "lowest_plasmon_eV": null, "interband_onset_eV": 0.39, "reflectance_percent": {"450 nm": 46, "550 nm": 42, "633 nm": 50, "650 nm": 54}, "permittivity_at_633_nm": {"ε1": -0.27, "ε2": 15}, "dip_in_reflectance": {"wavelength_nm": 530, "reflectance_percent": 42}, "interband_ε2": {"0.5 eV": 6.6, "0.75 eV": 32, "1 eV": 32, "1.25 eV": 22, "1.5 eV": 29, "2 eV": 15, "3 eV": 12, "5 eV": 5.0}, "plasmonic_quality_−ε1/ε2_at_633_nm": 0.02, "colour_CIELAB": {"L*": 72, "a*": 6, "b*": -1, "C*": 6}, "sunlight_absorbed_by_an_opaque_piece_percent": 49, "daylight_through_a_10_nm_film_percent": 32, "width_of_hyperbolic_range_eV": 0.0, "absorption_of_a_small_sphere_in_water_um2_per_um3": {"400 to 700 nm": 17, "700 to 1350 nm": 4.4}, "mean_interband_ε2_from_800_to_2500_nm": 26}, "structure": {"origin_choice": 2, "cell": {"a": 4.424, "c": 8.009}, "sites": [["Ba", "2c", 0.25, 0.25, 0.3036], ["Ir", "2a", 0.75, 0.25, 0], ["Ga", "2c", 0.25, 0.25, 0.8497]], "relaxed_in": "r²SCAN+rVV10", "starting_structure": "a calculated one from the Alexandria database"}, "ground_state": {"method": "r²SCAN+rVV10", "program": "dft", "energy_above_hull_meV_per_atom": 1, "magnetic_order": "none"}, "notes_on_the_results": {"notes": ["In this method it is a semimetal, whose few free carriers depend on how the Fermi level is smeared. Their plasma energy comes out about 0.8 eV (0.9 across c and 0.6 along c), which is too rough to count as a value, and the plasmon gets none either.", "Up to 8 eV, the mean ε₂ of the transitions between bands has local peaks of 35 at 0.9 eV, 30 at 1.6 eV and 6.4 at 5.4 eV. It first reaches 1 at 0.39 eV.", "At 633 nm, by axis, ε is 0.80 + 20i across c and −2.4 + 6.3i along c. Depending on the polarisation, it reflects 53% across c and 45% along c, a contrast of 8 points.", "Between 0.5 and 5 eV, a small sphere of it in water absorbs with its most prominent peak at 4.84 eV, where its cross-section for each volume is 73 μm² per μm³ and ε is −0.76 + 4.1i for the polarisation that absorbs most. The sphere's plasmon needs ε₁ near −3.5 and a small ε₂.", "From 2.47 eV to 5.05 eV, ε₁ is negative for one polarisation and positive for another, and that is the widest of several such stretches. But to count as hyperbolic it has to be larger in size than ε₂ in both, and no such range is 0.05 eV wide. Within that stretch it comes nearest at 3.68 eV, where ε is −2.9 + 6.8i across c and 3.5 + 7.1i along c.", "The remaining notes are on the crystal's structure and ground state.", "The ground state's bands, in r²SCAN+rVV10, touch or overlap only slightly, and that functional can close a real gap.", "Spin–orbit coupling takes the ground state's density of states at the Fermi level from 0.09 to 0.19 per eV per atom."]}, "run_times": {"this_property": ["r²SCAN+rVV10 single point with independent-particle optics (6 atoms, 384 k-points, 192-point k-mesh for the optics, 104 bands, k·p interpolation between the k-points): 38 s on 4 vCPUs (AMD EPYC)."]}}